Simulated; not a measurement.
{"formula": "K3TeS2", "space_group": "P-62m", "property": "effective masses", "method": {"name": "r²SCAN+rVV10 without spin–orbit coupling or phonons, as the bare bands' conductivity masses, averaged over each edge's carriers at 300 K", "program": "The DFT code and BoltzTraP2 26.3.1", "known_error": "In our tests against HSE06 with spin–orbit coupling, r²SCAN's mean masses were 8% off for the electrons of 12 semiconductors and 13% off for the holes of nine, which were mostly too light."}, "notes": ["A carrier's mass is the harmonic mean over directions.", "The distance to the next band is the least at one k-point, among the states within 0.1 eV of the edge.", "Spin–orbit coupling on its heavy atoms can change the masses markedly.", "Spin–orbit coupling splits a degenerate valence top, and can make the holes' density-of-states mass lighter.", "Values are capped at 50 mₑ. A heavier mass is only rough, and the interpolation's noise can make it far too light.", "The remaining notes are on the crystal's structure and ground state.", "Without spin–orbit coupling, a narrow gap in r²SCAN+rVV10 of a compound of Sb, Te, Hg or Tl can be too wide as well as too narrow.", "With spin–orbit coupling a gap in r²SCAN+rVV10 is usually too narrow, so it needn't be nearer the real one than the gap without."], "structure": {"cell": {"a": 8.802, "c": 6.115}, "sites": [["K", "3f", 0.34, 0, 0], ["K", "3g", 0.6248, 0, 0.5], ["Te", "2e", 0, 0, 0.2739], ["S", "4h", "1/3", "2/3", 0.1759]], "relaxed_in": "r²SCAN+rVV10", "starting_structure": "a calculated one from the Open Quantum Materials Database"}, "values": {"electron_mass_mₑ": 0.18, "electron_masses_by_direction_mₑ": {"in the ab plane": "over 50", "along c": 0.058}, "electron_density_of_states_mass_mₑ": 2.9, "effective_density_of_conduction_states_at_300_K_per_cm3": 1.2e+20, "conduction_bottom_at": "A", "distance_to_the_next_conduction_band_eV": 0.65, "hole_mass_mₑ": 1.4, "hole_masses_by_direction_mₑ": {"in the ab plane": 8.1, "along c": 0.54}, "hole_density_of_states_mass_mₑ": 3.8, "effective_density_of_valence_states_at_300_K_per_cm3": 1.9e+20, "valence_top_at": "Γ", "distance_to_the_next_valence_band_eV": 0.0}, "ground_state": {"method": "r²SCAN+rVV10", "program": "dft", "energy_above_hull_meV_per_atom": 42, "magnetic_order": "none"}, "notes_on_the_results": {"notes": ["Electrons, whose edge lies at A: 570 mₑ in the ab plane and 0.058 along c, with a harmonic mean of 0.18. Their density-of-states mass, with all bands and valleys, is 2.90 mₑ. At the edge's own wavevector, the next band lies 0.72 eV higher. Among the states within 0.1 eV of the edge, that vertical distance falls to about 0.65 eV.", "Two bands meet at the valence top, to within 5 meV."]}, "run_times": {"this_property": ["r²SCAN+rVV10 single point with band energies (12 atoms, 80 k-points, bands at 20 k-points): 50 s on 4 vCPUs (Intel Xeon).", "r²SCAN+rVV10 single point with band energies, 5 runs (12 atoms, 80 k-points): from 13 s (bands at 237 k-points) to 45 s (bands at 320 k-points) on 16 vCPUs, summing to 2.4 min.", "BoltzTraP2, band interpolation and Boltzmann transport (12 atoms, 3 bands, 581 irreducible k-points): 11 s on 4 vCPUs (Intel Xeon).", "Together these used 43 vCPU-minutes."]}}